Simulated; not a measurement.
{"formula": "C20H16Cl4", "space_group": "P-1", "property": "point defect", "of": {"defect": "H vacancy", "site": ["H", "2i", 0.2493, 0.752, 0.8157]}, "method": {"name": "r²SCAN+rVV10 supercell at one k-point, searched from several starting structures in PBEsol, corrected for its size, and set against HSE06's band edges", "program": "VASP 6.6.1, with our DFT code for the band edges and the permittivity, and pydefect 0.10.1 for the correction"}, "notes": ["Only the nearest neighbours are listed, so longer bonds may be left out.", "The remaining notes are on the crystal's structure and ground state.", "In a crystal of molecules, the gap in r²SCAN+rVV10 was typically 35 to 45% narrower than by G₀W₀ in our tests."], "caution": "Some of these results are doubtful; see the notes after them.", "structure": {"cell": {"a": 6.946, "b": 8.674, "c": 14.86, "alpha": 73.01, "beta": 77.62, "gamma": 70.17}, "sites": [["C", "2i", 0.0035, 0.0548, 0.253], ["C", "2i", 0.0651, 0.0593, 0.3452], ["C", "2i", 0.088, 0.7689, 0.8109], ["C", "2i", 0.0877, 0.6227, 0.7729], ["C", "2i", 0.1158, 0.8216, 0.6059], ["C", "2i", 0.1329, 0.4058, 0.2129], ["C", "2i", 0.1835, 0.5546, 0.3268], ["C", "2i", 0.196, 0.6439, 0.6707], ["C", "2i", 0.1937, 0.4074, 0.3038], ["C", "2i", 0.2428, 0.5458, 0.4124], ["C", "2i", 0.2632, 0.2509, 0.3665], ["C", "2i", 0.2797, 0.0964, 0.3346], ["C", "2i", 0.303, 0.2737, 0.1712], ["C", "2i", 0.3094, 0.3905, 0.4754], ["C", "2i", 0.3184, 0.2433, 0.4527], ["C", "2i", 0.3713, 0.9785, 0.8963], ["C", "2i", 0.3797, 0.2981, 0.0754], ["C", "2i", 0.3821, 0.1182, 0.2334], ["C", "2i", 0.4544, 0.8252, 0.9588], ["C", "2i", 0.4593, 0.0073, 0.8012], ["H", "2i", 0.0077, 0.7607, 0.8831], ["H", "2i", 0.0729, 0.8126, 0.5416], ["H", "2i", 0.0875, 0.9323, 0.3912], ["H", "2i", 0.1125, 0.013, 0.7257], ["H", "2i", 0.1225, 0.5283, 0.1636], ["H", "2i", 0.1338, 0.9792, 0.2133], ["H", "2i", 0.1295, 0.6757, 0.2777], ["H", "2i", 0.1822, 0.5064, 0.8147], ["H", "2i", 0.1849, 0.5485, 0.6394], ["H", "2i", 0.2493, 0.752, 0.8157], ["H", "2i", 0.2406, 0.8805, 0.583], ["H", "2i", 0.2387, 0.66, 0.4297], ["H", "2i", 0.3599, 0.6177, 0.6746], ["H", "2i", 0.3573, 0.3837, 0.5415], ["H", "2i", 0.3699, 0.122, 0.5021], ["H", "2i", 0.3779, -0.0132, 0.3789], ["Cl", "2i", 0.1673, 0.1314, 0.9359], ["Cl", "2i", 0.2644, 0.4795, 0.9965], ["Cl", "2i", 0.3574, 0.7891, 0.0768], ["Cl", "2i", 0.3734, 0.205, 0.7272]], "relaxed_in": "r²SCAN+rVV10", "starting_structure": "a measured one from the Crystallography Open Database"}, "values": {"stable_charges": null, "transition_levels": null, "formation_energy_with_fermi_level_at_valence_band_top_eV": null, "formation_energy_with_fermi_level_in_mid_gap_eV": null}, "ground_state": {"method": "r²SCAN+rVV10", "program": "our DFT code", "energy_above_hull_meV_per_atom": 162, "magnetic_order": "none"}, "notes_on_the_results": {"notes": ["Charges from +3 to −3 were calculated, in a supercell of 160 atoms whose images lie 9.1 Å apart. There, at one mean-value k-point, away from Γ, VASP relaxed 14 defect structures with PBEsol, and then, with r²SCAN+rVV10, the best at each charge that the defect held. A relaxation stops, often at its first step in the second functional, once it is predicted to gain under 4 meV more in the first or 8 meV in the second, and that gain is counted. One that runs out of steps may have up to 50 meV left. The size correction (after Kumagai and Oba) uses a static permittivity of 2.7 to 3.4 by axis. Of three sites it is on the one that is lowest at a charge of +1, by 0.37 and 2.01 eV in PBEsol. Its other charges were started only there, and on another site its levels may differ. Of the 16 sites that H has, only three were calculated.", "The band edges are HSE06's, by our DFT code, 4.7 eV apart. Aligned by the mean electrostatic potential, HSE06's valence-band top lies 0.40 eV below r²SCAN+rVV10's, and its conduction-band bottom 0.34 eV above r²SCAN+rVV10's, whose gap is 3.98 eV with the supercell's settings. Unless it is said below, a deep level stays put while those edges move, so its depth changes by that edge's shift.", "The defect's levels aren't settled, since at a charge of −3 the whole cell rearranged.", "The study goes on without counting those runs of the defect, so none of the numbers below is settled. That leaves no calculated state at a charge of −3, though one there may be stable. It may lie far lower, so any formation energy below may be far too high, and any charge beyond those that were calculated is a guess. As the Fermi level rises through the gap, the defect's charge goes from +1 to 0, then −1. (+1/0) lies 1.34 eV above the valence-band top and 3.39 eV below the conduction-band bottom. (0/−1) lies 3.07 eV above the valence-band top and 1.66 eV below the conduction-band bottom.", "At a charge of +1, its nearest C (at first 1.10 Å away) moves about 0.75 Å outwards, and two C have formed a bond of 1.78 Å. At a charge of 0, with one unpaired electron and 57% of the atoms' spin on three C, its nearest C (at first 1.10 Å away) moves about 0.75 Å outwards, and two C have formed a bond of 1.62 Å. At a charge of −1, one H atom nearby moves 1.1 Å, to lie between two empty sites, and then has 1 C at 1.09 Å, while 3 other H atoms move 0.7 to 0.9 Å.", "Formation energy, not settled: 1.80 eV with the Fermi level in mid-gap (0.46 eV at the valence-band top and 0.14 eV at the conduction-band bottom), with a chemical potential, counted from the element at 0 K, of −0.32 eV for H, in equilibrium with elemental C, solid CH₄ from the Materials Project and solid HCl from the Materials Project. By these energies the crystal can't form from Cl₂ and H₂ at 1000 K and 1 bar (−1.20 eV for Cl and −0.71 eV for H), so, of the growths that its competing phases allow, the one that needs the least of those gases is taken, whether or not it is the best. These energies put the crystal 162 meV per atom above its competing phases of other formulas, so it is taken as level with them, which narrows the chemical potentials' range or fixes them.", "At a charge of −1 the defect can capture a hole from the valence-band top, which frees 3.07 eV. Its luminescence isn't settled, since with the atoms held the charge of 0 came out below its relaxed state, so these numbers are only for information. The relaxation is −0.21 eV within the cell, and −0.20 eV with the correction for its size, which would put the emission's peak at 3.26 eV.", "At a charge of −3 at least one starting structure didn't settle, or rearranged the whole cell, and is left out.", "These further numbers aren't settled. A state at a charge of −3 isn't counted, since the whole cell rearranged. If it is counted, then by r²SCAN+rVV10's own states, at +1, 0, −1 and −3, the uncounted state at a charge of −3 misses being stable by 0.61 eV."], "on_the_method": {"known_error": "This sort of defect wasn't checked systematically, but donors' levels deeper than 0.1 eV were 0.4 eV from measured ones on average, and anion vacancies' 0.6 eV; formation energies were 0.5 eV off for Schottky and Frenkel pairs, nearly all in halides, and a like calculation of neutral oxygen vacancies was 0.8 eV off."}}, "run_times": {"this_property": ["Our DFT code, r²SCAN single point, 2 runs (80 atoms): 11 s (18 k-points) and 11 s (48 k-points) on 16 vCPUs.", "Our DFT code, r²SCAN single point with band energies, 3 runs (80 atoms): from 12 s (18 k-points, bands at 29 k-points) to 22 s (30 k-points, bands at 4 k-points) on 16 vCPUs (AMD EPYC), summing to 55 s.", "Our DFT code, HSE06 single point with band energies (80 atoms, 8 k-points, bands at 3 k-points): 4.8 min on 32 vCPUs (AMD EPYC).", "Our DFT code, r²SCAN DFPT Γ-point phonons, permittivity and Born charges with their ground state (80 atoms, 18 k-points, further k-points of its own for the field's response): 11 min on 16 vCPUs (Intel Xeon).", "pydefect, finite-size charge corrections, 17 runs: 2 to 4 s each on 4 vCPUs, summing to 50 s.", "Its runs, timed or not, include those on the perfect crystal, and any on an element, but not those behind its hull of competing phases."]}}